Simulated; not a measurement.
{"formula": "MnWO3", "space_group": "R-3", "property": "Bader charges", "method": {"name": "r²SCAN+U (U = 1.7 eV on Mn and 3 eV on W), with Bader's analysis of the density", "program": "our DFT code", "known_error": "In our tests on over 100 crystals, our DFT code's and VASP's mean charges of an element differed by 0.01 e in the median, and by about 0.3 e at most, in perchlorates, where our DFT code's match a calculation with all the electrons."}, "notes": ["A Bader charge is not an oxidation state: in a salt it's usually smaller, and in an alloy it also counts how the atoms share the space.", "Our own script averages the atoms' charges, and gives any maximum of the density on a bond between two like atoms of a non-metal or metalloid to those atoms.", "The values leave out spin–orbit coupling.", "The remaining notes are on the crystal's structure and ground state.", "The gap in r²SCAN+U may be too narrow, but a U on Mo or W can also open a gap in a crystal that is really a metal.", "The magnetic orders were compared without spin–orbit coupling, which is strong on W, and can change which is lowest.", "r²SCAN+U can choose the wrong magnetic order, or give one to a crystal that really has none."], "caution": "The crystal's structure or ground state is in some doubt; see the notes after the results.", "structure": {"cell": {"a": 5.274, "c": 14.649}, "sites": [["Mn", "6c", 0, 0, 0.1366], ["W", "6c", 0, 0, 0.3445], ["O", "18f", 0.015, 0.3105, 0.2543]], "relaxed_in": "r²SCAN+U (U = 1.7 eV on Mn and 3 eV on W)", "starting_structure": "a calculated one from the Open Quantum Materials Database"}, "values": {"mean_charges_e": {"Mn": 1.54, "W": 2.45, "O": -1.33}, "mean_basin_volumes_Å3": {"Mn": 10.1, "W": 11.2, "O": 12.5}}, "ground_state": {"method": "r²SCAN+U", "program": "our DFT code", "energy_above_hull_meV_per_atom": 140, "magnetic_order": "ferrimagnetic"}, "notes_on_the_results": {"notes": ["The remaining notes are on the crystal's structure and ground state.", "The lowest calculated mixture of competing phases rests on the fitted energy of W, with which that metal's compounds are usually off by 0.1 eV for each of its atoms, and seldom by over 0.3. Alloys and other metal-rich compounds of W are left out in r²SCAN+U, and one of them might lower the mixture.", "A U works against bonds between atoms of Mo or W, and favours moments in their place: in our tests with r²SCAN, it removed the pairs of MoO₂'s measured structure, and took the real La₂Mo₂O₇ from 9 to 67 meV per atom above the hull. Here such atoms have moments and lie near enough to bond, so those moments, the structure and any gap may be false, and the crystal may seem more stable than it is."]}, "run_times": {"this_property": ["Our DFT code, r²SCAN+U single point with Bader charges (10 atoms, 7×7×7 k-mesh, spin-polarised): 51 s on 4 vCPUs (AMD EPYC)."]}}